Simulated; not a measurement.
{"formula": "TaV4Sb4", "space_group": "I4/m", "property": "magnetic moments under pressure", "method": {"name": "r²SCAN, from cells of slightly less and more volume with the shape and atoms relaxed, at 0 K", "program": "dft", "known_error": "In our tests of r²SCAN on three strongly magnetic metals, the net moment's fall with pressure was within 12% of the measured one in two of them, but three times too small in YFe₂, and in 29 crystals whose d ln m/d ln V was 1 or more, another meta-GGA found no magnetic order in half, and typically differed by a factor of two in the rest."}, "notes": ["r²SCAN can give V, Cr or Mn moments that are too large, or that the real metal lacks, and may then make it far too soft. In one test, on ten metals in which a third or more of the atoms were of those elements and had at least 1 μB, three bulk moduli were 24 to 43% below the measured ones, and the rest within 18%.", "The values leave out spin–orbit coupling.", "The remaining notes are on the crystal's structure and ground state.", "r²SCAN can give a metal moments that are too large, or that the real one lacks, and can choose the wrong order."], "caution": "The crystal's structure or ground state is in some doubt; see the notes after the results.", "values": {"log_moment_slope_with_log_volume": 3.26, "hydrostatic_bulk_modulus_GPa": 53.9}, "structure": {"cell": {"a": 10.153, "c": 3.483}, "sites": [["Ta", "2a", 0, 0, 0], ["V", "8h", 0.3134, 0.3863, 0], ["Sb", "8h", 0.066, 0.2854, 0]], "relaxed_in": "r²SCAN", "starting_structure": "a calculated one, made by putting other elements into a structure from the Materials Project or the Crystallography Open Database and relaxing it with the learned potential PET-OMat"}, "ground_state": {"method": "r²SCAN", "program": "dft", "energy_above_hull_meV_per_atom": 37, "magnetic_order": "antiferromagnetic"}, "notes_on_the_results": {"notes": ["With 2% less and more volume (steps of 0.02 in ln V), and the shape and atoms relaxed, in the same magnetic order, the pressure changes by +1.13 and −1.02 GPa, which is a bulk modulus of 53.9 GPa. Each 1% of volume changes a by 0.29% and c by 0.41%.", "The integral of the spin density's size, which is 0.82 μB per atom, changes by −6.92% when squeezed and by +6.12% when stretched, so d ln m/d ln V is 3.26.", "The remaining notes are on the crystal's structure and ground state.", "In its magnetic order, a distortion strains the crystal by up to 1.3% and shifts atoms by up to 0.07 Å, which is averaged out in the structure that is given."]}, "run_times": {"this_property": ["r²SCAN relaxation in a fixed cell, 7 runs (9 atoms, 540 k-points, spin-polarised): from 34 s (3 steps) to 2.3 min (4 steps) on 16 vCPUs, summing to 9.8 min."]}}